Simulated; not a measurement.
{"material": "amorphous Si₈₃La₁₇ oxynitride with 47% N", "nominal_atomic_percent": {"La": 6.67, "N": 28.57, "O": 32.22, "Si": 32.54}, "how_its_cells_were_made": "The learned potential PET-MAD-S 1.6 cooled 6 melts of about 100 atoms (starting temperature 3800 to 4200 K) at 84 to 91 K/ps, with its pressure corrected to DFT's, to 45% of their starting temperature, and then to 300 K in a few ps. VASP, in r²SCAN+rVV10 without spin, then relaxed each glass's atoms and volume at 0 K. Springs kept the hot anions from pairing. So fast a quench leaves more disorder than a real glass has, and the composition may really crystallise or unmix.", "cell": "Number 6 of 6. One cell's values scatter about the glass's.", "atoms_in_the_cell": {"La": 6, "N": 28, "O": 31, "Si": 32}, "structure": {"method": "A learned potential's quench, last relaxed in r²SCAN+rVV10 by our DFT code.", "cubic_cell_side_angstrom": 10.604, "positions_angstrom": {"La": [[2.75, 9.11, 1.35], [0.56, 3.42, 2.03], [0.24, 1.44, 6.96], [9.72, 8.52, 5.58], [7.1, 5.15, 5.28], [8.66, 2.72, 9.71]], "N": [[9.65, 9.64, 0.2], [2.18, 4.49, 0.21], [1.63, 9.84, 9.91], [8.73, 0.3, 5.55], [2.84, 6.74, 2.89], [3.84, 2.33, 0.59], [5.25, 7.85, 1.93], [5.55, 5.77, 3.6], [6.35, 7.45, 10.1], [4.48, 8.14, 4.72], [0.68, 5.57, 3.67], [7.69, 1.34, 3.54], [4.56, 5.9, 7.81], [10.3, 5.84, 1.36], [4.04, 3.49, 6.1], [2.67, 5.82, 5.73], [7.45, 5.51, 1.23], [0.66, 8.29, 2.12], [2.33, 7.72, 7.85], [6.86, 1.77, 0.71], [6.02, 10.18, 5.91], [8.44, 7.78, 2.0], [4.87, 5.25, 0.91], [10.3, 8.87, 8.04], [2.01, 2.31, 8.82], [4.98, 8.81, 8.06], [4.43, 3.66, 9.26], [4.68, 1.27, 7.91]], "O": [[3.77, 7.43, 10.11], [6.92, 8.85, 3.87], [8.95, 6.51, 9.73], [6.46, 3.54, 2.75], [9.76, 0.58, 9.0], [0.07, 6.64, 6.49], [0.0, 4.49, 9.56], [9.31, 2.82, 7.62], [3.33, 10.05, 6.33], [2.13, 1.23, 2.44], [4.64, 0.2, 1.8], [8.9, 3.09, 1.74], [2.19, 1.85, 5.02], [6.24, 3.72, 7.43], [5.53, 10.16, 10.13], [10.6, 1.6, 3.67], [0.24, 1.65, 0.44], [7.06, 9.86, 1.49], [7.66, 9.41, 8.74], [4.32, 2.1, 3.52], [2.68, 10.02, 3.78], [8.56, 5.62, 3.7], [2.8, 4.06, 3.69], [6.31, 2.09, 5.68], [0.86, 7.16, 9.9], [1.73, 8.16, 5.3], [9.54, 9.98, 3.0], [6.93, 5.0, 9.31], [2.07, 4.75, 7.95], [0.66, 10.44, 5.15], [7.0, 7.42, 5.95]], "Si": [[6.2, 8.95, 9.26], [3.92, 7.46, 8.39], [3.39, 2.88, 4.62], [7.48, 6.19, 10.27], [7.13, 0.76, 5.17], [5.28, 2.52, 6.85], [5.54, 4.68, 8.56], [4.75, 10.28, 7.11], [10.42, 6.01, 10.26], [1.12, 8.47, 8.91], [9.22, 9.57, 9.12], [1.61, 6.97, 6.46], [9.24, 0.68, 3.93], [1.5, 0.69, 4.02], [3.79, 4.05, 0.26], [6.07, 4.99, 2.16], [7.5, 2.38, 2.17], [6.05, 0.34, 0.86], [3.73, 1.55, 2.08], [3.34, 4.88, 6.94], [6.09, 8.57, 5.25], [0.28, 0.24, 10.31], [9.72, 8.93, 1.75], [4.49, 7.06, 3.34], [6.89, 8.5, 2.29], [3.65, 2.1, 9.22], [3.06, 9.07, 5.05], [8.76, 6.11, 2.18], [2.27, 5.56, 4.09], [1.6, 3.92, 9.31], [5.01, 6.93, 0.48], [0.93, 6.67, 2.44]]}}, "density": {"method": "The volume that VASP's r²SCAN+rVV10 gave after the learned potential's quench.", "known_error": "It was 4% from the measured density (root mean square) in 45 oxide glasses and dense films.", "g_per_cm3": 3.65}, "thermal_conductivity": {"method": "Calculated by the harmonic theory of Allen and Feldman, in r²SCAN+rVV10 without spin, by our plane-wave PAW DFT code. That relaxed the cell's atoms again at its volume, to 0.003 eV/Å, and found its force constants by perturbation theory, at 500 eV and Γ. They were interpolated to 4×4×4 wavevectors, with the long-ranged forces of the Born charges. A mode's diffusivity sums its couplings to the others by the heat flux, and we gave that sum's delta function a Gaussian's standard deviation of 1.6 meV, which is four spacings of the lower half of the modes. The modes have Bose–Einstein statistics, and the structure is frozen at every temperature. Anharmonicity, the long free paths of sound waves, any electrons' heat and a film's interfaces are left out.", "known_error": "It usually reads low, and it failed its check on films. For about 55 bulk oxide glasses at room temperature, it gave a median 0.8 of the measured value, and 0.65 to 1.1 for eight in ten. About a quarter of those were measured as diffusivities, which we multiplied by our own heat capacities. For 19 oxide and nitride films the median was 0.8 too, but that range was 0.5 to 1.6, and it predicted the changes between one laboratory's films no better than assuming none. In–Zn and In–Ga–Zn oxides read 0.45 to 0.75, and no oxide of Hf or Zr could be checked. Other temperatures are nearly unchecked, and the cold values can be much lower still, as Si₃N₄'s was at 100 K.", "at_300_k_w_per_m_k": 0.926, "along_x_y_and_z_at_300_k_w_per_m_k": [0.943, 0.97, 0.864], "by_temperature_w_per_m_k": {"100 K": 0.368, "150 K": 0.57, "200 K": 0.724, "250 K": 0.839, "300 K": 0.926, "400 K": 1.04, "500 K": 1.12, "600 K": 1.16}}, "dielectric_response": {"method": "Perturbation theory in r²SCAN+rVV10 by our DFT code, on a shifted 2×2×2 mesh, with the ions' part from the harmonic modes at Γ. One soft mode can dominate that part in a cell.", "known_error": "These weren't themselves checked against measurements. In 356 oxide cells both constants were a median 2% above those of a method in VASP, whose static constant erred by about 25% against measured oxides. That one was 1.6 to 1.8 times too high for five of nine films with much La or Zr, and only 0.4 to 0.6 of the four highest measured constants, those of Nb₂O₅, SrTa₂O₆, LaLuO₃ and a bismuth borate.", "electronic_dielectric_constant": 3.58, "static_dielectric_constant": 9.93, "mean_born_charges_e": {"La": 4.01, "N": -2.35, "O": -2.02, "Si": 3.27}}, "run_times": ["r²SCAN+rVV10 relaxation, perturbation theory with a field and Allen–Feldman sums in our DFT code (97 atoms): 391 s on 16 vCPUs (AMD EPYC)."]}